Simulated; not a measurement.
{"formula": "PaOI2", "space_group": "R3m", "property": "Bader charges", "method": {"name": "r²SCAN+rVV10, with Bader's analysis of the density", "program": "our DFT code", "known_error": "In our tests on over 100 crystals, our DFT code's and VASP's mean charges of an element differed by 0.01 e in the median, and by about 0.3 e at most, in perchlorates, where our DFT code's match a calculation with all the electrons."}, "notes": ["A Bader charge is not an oxidation state: in a salt it's usually smaller, and in an alloy it also counts how the atoms share the space.", "Our own script averages the atoms' charges, and gives any maximum of the density on a bond between two like atoms of a non-metal or metalloid to those atoms.", "The values leave out spin–orbit coupling.", "The remaining notes are on the crystal's structure and ground state.", "Few compounds of Pa have been made, so a missing competing phase is likelier than usual.", "A partly filled 5f shell has several states in r²SCAN, and a calculation can end in one that is up to 0.1 eV per atom above the lowest, with another gap and another ranking of the magnetic orders.", "r²SCAN puts the filled 5f levels of protactinium too high and the empty ones too low, so the real gap may be much wider than r²SCAN's, as it was by 1.5 to 2 eV in our tests of three dioxides.", "r²SCAN+rVV10 can choose the wrong magnetic order, or give one to a crystal that really has none."], "caution": "The crystal's structure or ground state is in some doubt; see the notes after the results.", "structure": {"cell": {"a": 3.899, "c": 24.705}, "sites": [["Pa", "3a", 0, 0, 0], ["O", "3a", 0, 0, 0.3333], ["I", "3a", 0, 0, 0.5705], ["I", "3a", 0, 0, 0.7628]], "relaxed_in": "r²SCAN+rVV10", "starting_structure": "a calculated one from the Alexandria database"}, "values": {"mean_charges_e": {"Pa": 2.35, "O": -1.28, "I": -0.53}, "mean_basin_volumes_Å3": {"Pa": 18.8, "O": 11.4, "I": 39.1}}, "ground_state": {"method": "r²SCAN+rVV10", "program": "our DFT code", "energy_above_hull_meV_per_atom": 0, "magnetic_order": "ferromagnetic", "kind_of_order_is_decided_in_this_method": false}, "notes_on_the_results": {"notes": ["The remaining notes are on the crystal's structure and ground state.", "The ground state's moments on protactinium are the spins alone, without the orbital moments that spin–orbit coupling brings. The real moments on protactinium, and their order, may be quite different, or they may vanish.", "The magnetic order is undecided, since the lowest states are too close to rank with confidence."]}, "run_times": {"this_property": ["Our DFT code, r²SCAN+rVV10 single point with Bader charges (4 atoms, 400 k-points, spin-polarised): 55 s on 4 vCPUs (Intel Xeon)."]}}